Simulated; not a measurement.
{"formula": "La2Fe2P2N", "space_group": "C2/m", "property": "magnetic ground state among collinear orders", "method": {"name": "r²SCAN", "program": "dft", "known_error": "On metals of V to Ni other than oxides and halides in our tests, it told rightly whether a magnet has a net moment or is an antiferromagnet in 82 of 96, made strong magnets' net moments 14% too large on average, and gave moments to 13 of 22 that have no magnetic order. Its competing phases and elements may have used any of our builds. Put on one zero, their energies agreed within 0.13 meV per atom in nine of ten, but about one magnetic run in fifty ended in another state."}, "notes": ["The moments are spins alone, and a site's is that within a sphere whose radius is about 0.4 of its atom's shortest bond.", "Plain r²SCAN's moments in the antiferromagnetic metals that we tested were about right where the measured ones are large, but 1 to 2 μB too high where those are about 2 μB or less. Plain r²SCAN also gives moments, small or large, to many metals that have no magnetic order.", "r²SCAN puts the magnetic metals Cr, Fe and Co too low in energy beside many of their compounds, so this crystal's energy above the hull may be too high."], "caution": "Some of these results are doubtful; see the notes after them.", "structure": {"cell": {"a": 11.055, "b": 3.824, "c": 6.931, "beta": 123.29}, "sites": [["La", "4i", 0.4452, 0, 0.7002], ["Fe", "4i", 0.1928, 0, 0.0783], ["P", "4i", 0.1858, 0, 0.7311], ["N", "2a", 0, 0, 0]], "relaxed_in": "r²SCAN", "starting_structure": "a calculated one, made by putting other elements into a structure from the Materials Project or the Crystallography Open Database and relaxing it with the learned potential PET-OMat"}, "values": {"magnetic_order": "antiferromagnetic", "kind_of_order_is_decided_in_this_method": true, "net_moment_μB_per_formula_unit": 0.0, "site_moments_μB": {"Fe": [2.34, -2.34]}, "list_of_orders": [{"order": "the ground state's order (spins opposed in half of the Fe–Fe pairs at 2.82 Å, all at 3.78 Å, all at 6.06 Å and half at 6.10 Å)", "energy_meV_per_magnetic_atom": -182}, {"order": "spins opposed in half of the Fe–Fe pairs at 2.82 Å, all at 3.78 Å, none at 6.06 Å and half at 6.10 Å", "energy_meV_per_magnetic_atom": -169}, {"order": "spins opposed in half of the Fe–Fe pairs at 2.82 Å, none at 3.78 Å, all at 6.06 Å and half at 6.10 Å", "energy_meV_per_magnetic_atom": -120}, {"order": "spins opposed in none of the Fe–Fe pairs at 2.82 Å, all at 3.78 Å, all at 6.06 Å and none at 6.10 Å", "energy_meV_per_magnetic_atom": -104}, {"order": "parallel spins", "energy_meV_per_magnetic_atom": 0}]}, "ground_state": {"method": "r²SCAN", "program": "dft", "energy_above_hull_meV_per_atom": 67}, "notes_on_the_results": {"notes": ["By their coarse meshes of k-points, the list's energies can be several meV off.", "Spins are opposed in half of the Fe–Fe pairs at 2.82 Å and in all at 3.78 Å. The spins form (111) layers 1.3 to 1.5 Å apart, two up and two down. The pairs that N bridges at over 140° are Fe–N–Fe at 3.78 Å (180°), all opposed.", "This is the lowest state found from 22 collinear starts. The list's distances and energies, per Fe, are from rougher runs with fewer k-points, on one structure close to the final one. With the two compared states relaxed and with the full k-points, this state lies 58 meV per Fe below parallel spins. The list leaves out further states, from −67 up.", "In its magnetic order, a distortion strains the crystal by up to 0.6% and shifts atoms by up to 0.02 Å, which is averaged out in the structure that is given."]}}